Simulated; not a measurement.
{"property": "how strain changes a hop's barrier", "host": "crystalline InGaZnO4 with Ga and Zn ordered", "formula": "InGaZnO4", "defect": "an interstitial S", "symbol": "S_i", "method": "Plane-wave PAW DFT, in a supercell of 168 sites with one k-point away from Γ, Gaussian smearing of 0.01 eV and no symmetry, at 0 K and without vibrations, dispersion or spin–orbit coupling. The starts are the lowest form and the highest saddle of the lowest path for long-range travel that a search with elastic bands had found in r²SCAN, without strain and with an older build. r²SCAN relaxed the atoms to 0.005 eV/Å without strain, and to 0.01 at each strain of the series. The saddle, to twice those forces, came from a minimum-mode search that tested its curvature and order once but not its ends, and was mostly followed by relaxations across that mode and our own Newton steps along it. HSE06 and PBEsol each moved the atoms again, without strain. Each method has its own lattice and elastic constants, and its cutoff's middle is 570 eV in r²SCAN, 510 eV in HSE06 and 510 eV in PBEsol. Each relaxed cell was searched for lower electronic states. A strained one starts from the unstrained structure and magnetic order, so another form may come lower under strain. Dipoles come from the stress less the perfect supercell's, averaged over the defect's own symmetry.", "known_error": "This kind missed its check against measurements. The main methods missed five measured migration volumes, all small, by 93% of their mean size on average. Only one was in a host with a gap, germanium, where r²SCAN has the right sign but over twice the size. No saddle's anisotropy was checked. A migration volume can depend on the supercell's size, mostly in oxides and Ge. In r²SCAN a larger supercell changed 13 of 77 migration volumes by over 10% and 0.5 Å³, with a median of 19% among those. Ten of them were among the 32 in oxides, and two among the five in Ge.", "definitions": "Strain and stress are positive in tension. The conventional cell's a lies along x and its b in the plane of x and y, and tensors are listed as xx, yy, zz, yz, xz and xy. The elastic dipole is minus the formation energy's slope in the strain, with the atoms' chemical potentials fixed. The relaxation volume is that energy's slope in the pressure, where 1 Å³ is 6.24 meV/GPa. It's the crystal's change of volume at a fixed number of sites. An atom's listed neighbours are only its nearest, and may leave out bonds that are over about a tenth longer. The barrier is the saddle's energy over the lowest form's, which needn't lie beside it, and leaves out the defect's formation. The migration dipole is the saddle's less the mean over the lowest form's orientations, and a positive migration volume means that pressure raises the barrier. Under biaxial strain the crystal is a film on the named plane with a free face, and under uniaxial stress a bar along the named direction with free sides, both by linear elasticity.", "notes": ["The search for this path had a higher r²SCAN barrier in a larger supercell, so the barrier here, and any rate from it, probably depends on the cell's size.", "Another saddle on the path lay within 0.15 eV of this one, and could become the highest under strain.", "This charge needn't be the stable one at a given Fermi level.", "Without strain, one such path runs only along one line, or any equivalent one, and the search found none as low that spreads further."], "host_crystal": {"space_group": "P2/m", "a_b_c_Å": {"r²SCAN": [5.758, 3.296, 8.828], "HSE06": [5.751, 3.292, 8.862], "PBEsol": [5.761, 3.3, 8.824]}, "β_in_r²SCAN_degrees": 103.1, "volume_per_atom_Å3": {"r²SCAN": 11.65, "HSE06": 11.67, "PBEsol": 11.67}, "bulk_modulus_GPa": {"r²SCAN": 176, "HSE06": 171, "PBEsol": 168}, "elastic_constants_in_r²SCAN_GPa": {"C11": 273, "C12": 148, "C13": 137, "C15": 7, "C22": 276, "C23": 134, "C25": -10, "C33": 220, "C35": 2, "C44": 71, "C46": -10, "C55": 70, "C66": 61}, "band_gap_eV": {"r²SCAN": 1.79, "HSE06": 3.03, "PBEsol": 1.14}, "gap_under_pressure_meV_per_GPa": {"r²SCAN": 19.7, "HSE06": 23.1, "PBEsol": 20.7}}, "lowest_form": {"charge": 0, "net_spin_μB": 0, "structure_in_r²SCAN": {"point_group_within_0.1_Å": "2/m", "in_words": "One S lies between the sites, with 2 O at 1.92 Å and 2 Zn at 2.17 Å. The host's other largest moves are Zn by 0.61 Å, Zn by 0.61 Å, O by 0.48 Å and O by 0.48 Å.", "nearest_atoms_Å": ["S 0.00 0.00 0.00", "O -1.47 0.00 1.24", "O 1.46 0.00 -1.24", "Zn -1.48 0.01 -1.58", "Zn 1.48 -0.01 1.58"]}, "Bader_charges_and_volumes_in_r²SCAN": "S -0.13 e and 17.4 Å³; the perfect host's Ga +1.97 e and 8.1 Å³; the perfect host's In +1.96 e and 11.7 Å³; the perfect host's O -1.32 e and 13.0 Å³; the perfect host's Zn +1.34 e and 9.9 Å³", "elastic_dipole_eV": {"r²SCAN": [34.0, 18.6, 19.9, 0.0, 0.0, 0.0], "HSE06": [34.8, 18.4, 20.5, 0.0, 0.5, 0.0], "PBEsol": [31.7, 16.9, 18.2, 0.0, -0.2, 0.0]}, "relaxation_volume_Å3": {"r²SCAN": 21.3, "HSE06": 22.0, "PBEsol": 20.5}}, "saddle": {"charge": 0, "net_spin_μB": 0, "structure_in_r²SCAN": {"point_group_within_0.1_Å": "1", "in_words": "One S has 1 O at 1.65 Å, 2 Zn at 2.20 to 2.25 Å and 1 Ga at 2.26 Å, and lies 0.74 Å from a site of O, which in the perfect crystal has 4 neighbours at a mean 2.03 Å. One O has 1 S at 1.65 Å and 1 Ga at 1.84 Å, and lies 0.97 Å from a site of O, which in the perfect crystal has 4 neighbours at a mean 2.03 Å. The host's other largest moves are O by 0.56 Å, Zn by 0.53 Å, Ga by 0.47 Å and Ga by 0.38 Å.", "nearest_atoms_Å": ["O -0.58 0.33 0.48", "S 0.58 -0.33 -0.48", "Ga -1.01 2.09 0.14", "Zn 2.57 0.16 0.34", "Ga -0.88 -1.86 0.30", "Zn 0.17 0.18 -2.63", "O -0.87 -1.57 -2.68"]}, "Bader_charges_and_volumes_in_r²SCAN": "S +0.03 e and 16.8 Å³; O -1.25 e and 11.3 Å³", "elastic_dipole_eV": {"r²SCAN": [23.9, 27.1, 23.6, 3.2, -0.9, -0.2], "HSE06": [24.5, 27.8, 24.8, 3.0, -0.8, -0.2], "PBEsol": [22.4, 24.7, 21.6, 3.0, -0.9, -0.3]}, "relaxation_volume_Å3": {"r²SCAN": 22.5, "HSE06": 23.8, "PBEsol": 21.6}}, "hop": {"largest_moves_between_its_ends": "O by (0.9, 0.8, 0.1) Å and S by (-0.7, -0.7, 0.6) Å", "barrier_eV": {"r²SCAN": 0.51, "HSE06": 0.47, "PBEsol": 0.57}, "migration_dipole_eV": {"r²SCAN": [-10.1, 8.4, 3.7, 3.2, -0.9, -0.2], "HSE06": [-10.2, 9.4, 4.3, 3.0, -1.3, -0.2], "PBEsol": [-9.3, 7.8, 3.4, 3.0, -0.6, -0.3]}, "migration_volume_Å3": {"r²SCAN": 1.2, "HSE06": 1.9, "PBEsol": 1.1}, "slopes_of_the_barrier": {"meV_per_%_of_biaxial_strain": {"(0 0 1)": {"r²SCAN": 62, "HSE06": 64, "PBEsol": 57}}, "meV_per_%_of_strain_under_uniaxial_stress": {"[1 0 0]": {"r²SCAN": 144, "HSE06": 149, "PBEsol": 132}}}, "classical_rates_with_an_assumed_prefactor_of_1e13_per_s": {"at_400_°C": {"log10_of_hops_per_s": {"r²SCAN": 9.2, "HSE06": 9.5, "PBEsol": 8.7}, "factor_at_1_GPa_of_pressure": {"r²SCAN": 0.88, "HSE06": 0.82, "PBEsol": 0.89}, "range_of_the_methods_in_decades": 0.8}}}, "agreement_of_the_methods": "Each of the defect's volumes and slopes has 3 methods. Of the 5 that aren't close to zero, they agree on every sign, and their range is a median 11% of the largest size.", "series_in_r²SCAN": {"hydrostatic_pressure": {"volume_change_%": [-1.5, 0.0, 1.5], "pressure_GPa": [2.74, 0.0, -2.53], "lowest_form": {"change_in_formation_energy_meV": [352, 0, -348], "mean_distance_from_S_to_its_2_nearest_O_Å": [1.913, 1.919, 1.925]}, "saddle": {"change_in_formation_energy_meV": [371, 0, -368], "mean_distance_from_S_to_its_1_nearest_O_Å": [1.648, 1.647, 1.646]}, "barrier_eV": [0.532, 0.514, 0.493]}, "biaxial_strain_on_(0 0 1)": {"strain_%": [-2.0, -1.0, 0.0, 1.0, 2.0], "stress_GPa": [-5.51, -2.65, 0.0, 2.46, 4.73], "volume_change_per_unit_strain": 0.77, "lowest_form": {"change_in_formation_energy_meV": [607, 292, 0, -270, -518], "mean_distance_from_S_to_its_2_nearest_O_Å": [1.904, 1.911, 1.919, 1.927, 1.937]}, "saddle": {"change_in_formation_energy_meV": [458, 224, 0, -214, -421], "mean_distance_from_S_to_its_1_nearest_O_Å": [1.64, 1.643, 1.647, 1.654, 1.664]}, "barrier_eV": [0.364, 0.445, 0.514, 0.57, 0.611]}, "uniaxial_stress_along_[1 0 0]": {"strain_%": [-1.0, 0.0, 1.0], "stress_GPa": [-1.65, 0.0, 1.64], "volume_change_per_unit_strain": 0.25, "lowest_form": {"change_in_formation_energy_meV": [196, 0, -193], "mean_distance_from_S_to_its_2_nearest_O_Å": [1.919, 1.919, 1.919]}, "saddle": {"change_in_formation_energy_meV": [48, 0, -54], "mean_distance_from_S_to_its_1_nearest_O_Å": [1.644, 1.647, 1.646]}, "barrier_eV": [0.365, 0.514, 0.652]}}, "run_times": ["r²SCAN relaxation and search for lower states of the perfect supercell, in the DFT code (168 atoms): 88 s on 16 vCPUs (AMD EPYC).", "r²SCAN relaxation and search for lower states, in the DFT code (169 atoms): 107 s on 16 vCPUs (AMD EPYC).", "r²SCAN relaxations and searches for lower states under strain of the perfect supercell, in the DFT code, 3 runs (168 atoms): 141 to 273 s each on 16 vCPUs (AMD EPYC).", "r²SCAN relaxations and searches for lower states under strain, in the DFT code (169 atoms): 609 s on 16 vCPUs (AMD EPYC).", "r²SCAN saddle search and search for lower states, in the DFT code (169 atoms): 341 s on 16 vCPUs (AMD EPYC).", "r²SCAN saddle searches and searches for lower states under strain, in the DFT code (169 atoms): 1,224 s on 16 vCPUs (AMD EPYC).", "HSE06 relaxation and search for lower states of the perfect supercell, in the DFT code (168 atoms): 39 s on one H100.", "HSE06 relaxation and search for lower states, in the DFT code (169 atoms): 43 s on one H200.", "HSE06 saddle search and search for lower states, in the DFT code (169 atoms): 35 s on one H200.", "PBEsol relaxation and search for lower states of the perfect supercell, in the DFT code (168 atoms): 95 s on 8 vCPUs (AMD EPYC).", "PBEsol relaxation and search for lower states, in the DFT code (169 atoms): 101 s on 8 vCPUs (AMD EPYC).", "PBEsol saddle search and search for lower states, in the DFT code (169 atoms): 130 s on 8 vCPUs (AMD EPYC)."]}